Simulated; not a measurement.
{"formula": "K2CoAgH6", "space_group": "P-3m1", "property": "effective masses", "method": {"name": "r²SCAN without spin–orbit coupling or phonons, as the bare bands' conductivity masses, averaged over each edge's carriers at 300 K", "program": "The DFT code and BoltzTraP2 26.3.1"}, "notes": ["A carrier's mass is the harmonic mean over directions.", "The distance to the next band is the least at one k-point, among the states within 0.1 eV of the edge.", "Values are capped at 50 mₑ. A heavier mass is only rough, and the interpolation's noise can make it far too light.", "The remaining notes are on the crystal's structure and ground state.", "The gap in r²SCAN is typically 20 to 30% too narrow, by our tests."], "caution": "Some of these results are doubtful; see the notes after them.", "values": {"electron_mass_mₑ": 0.82, "electron_masses_by_direction_mₑ": {"in the ab plane": 1.1, "along c": 0.55}, "electron_density_of_states_mass_mₑ": 1.8, "effective_density_of_conduction_states_at_300_K_per_cm3": 6.3e+19, "conduction_bottom_at": "L", "distance_to_the_next_conduction_band_eV": 0.64, "hole_mass_mₑ": 15, "hole_masses_by_direction_mₑ": {"in the ab plane": "over 50", "along c": 5.2}, "hole_density_of_states_mass_mₑ": 36, "effective_density_of_valence_states_at_300_K_per_cm3": 5.4e+21, "valence_top_at": "M", "distance_to_the_next_valence_band_eV": 0.0}, "structure": {"cell": {"a": 5.613, "c": 5.073}, "sites": [["K", "2d", "1/3", "2/3", 0.2173], ["Co", "1a", 0, 0, 0], ["Ag", "1b", 0, 0, 0.5], ["H", "6i", 0.1331, 0.8669, 0.8296]], "relaxed_in": "r²SCAN", "starting_structure": "a calculated one from the Alexandria database"}, "ground_state": {"method": "r²SCAN", "program": "dft", "energy_above_hull_meV_per_atom": 13, "magnetic_order": "none"}, "notes_on_the_results": {"notes": ["Holes, whose edge lies at M: 250 mₑ in the ab plane and 5.20 along c, with a harmonic mean of 15.0. Their density-of-states mass, with all bands and valleys, is 36.0 mₑ. At the edge's own wavevector, the next band lies 0.03 eV lower. Among the states within 0.1 eV of the edge, that vertical distance falls to zero.", "HSE06 puts the valence top at L, so the holes' masses may differ from these."], "on_the_method": {"known_error": "We have no test on bands as narrow as its holes', whose masses depend strongly on the functional, and whose real carriers often hop as small polarons."}}, "run_times": {"this_property": ["r²SCAN single point with band energies (10 atoms, 80 k-points, bands at 62 k-points): 9 s on 4 vCPUs (Intel Xeon).", "r²SCAN single point with band energies, 4 runs (10 atoms, 80 k-points): from 5 s (bands at 287 k-points) to 8 s (bands at 320 k-points) on 16 vCPUs (Intel Xeon), summing to 23 s.", "BoltzTraP2, band interpolation and Boltzmann transport (10 atoms, 7 bands, 551 irreducible k-points): 9 s on 4 vCPUs (AMD EPYC).", "Together these used 7.3 vCPU-minutes."]}}